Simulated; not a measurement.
{"formula": "Yb3Ni13B2", "space_group": "P6/mmm", "property": "orbital make-up of the electronic states", "method": {"name": "r²SCAN, with Löwdin's projections of the states", "program": "our DFT code", "known_error": "In our tests on 61 crystals, our DFT code and VASP agreed within 0.05 eV on a centre and 1 point on a share nine times in ten, but another choice of orbitals often changes a share by 10 to 60% of itself, and typically moves a centre by 0.1 eV, or by 0.3 for an early metal's d and 0.7 for a metal's p."}, "notes": ["Our DFT code projects the states on free atoms' orbitals, made orthogonal by Löwdin's method, and our own script averages over energy, so counts and shares are approximate.", "A shell's centre is the mean energy of the middle 80% of its filled states, over all its element's atoms, and its marks are the means around their 10% and 90% points. Its count includes its share of the bonds, so a formally empty shell has one too.", "Energies are from the Fermi level, and states are counted down to −12 eV, or −17 for Yb 5d and B 2p. A shell may have gaps between its marks, so its centre is a mean and needn't be a level. Weight in a distant band can pull a mark far out, and the centre too.", "Densities of states are of both spins, and are converged to about 5%, except beside narrow peaks and in dips. Those at the Fermi level are averaged over about 0.1 eV, so beside a steep edge they take in its tail.", "The rest of the states lies in shells that aren't named, such as most elements' outer s, or in no orbital, as between the atoms. Most metals' empty p shells aren't projected on, so their neighbours' counts and shares take in part of that weight.", "The d shell of Yb is wide enough to take in part of the neighbours' states, so its weight in the filled states and at the Fermi level can be too high.", "These states are calculated without spin–orbit coupling, which would split Yb 4f.", "The remaining notes are on the crystal's structure and ground state.", "r²SCAN binds trivalent Yb too weakly, by about 0.6 eV for each Yb atom beyond its usual error, and divalent YbCl₂ by 0.4, in our tests against measurement. It also puts Yb's filled 4f levels too high, which narrows the gap of a compound of divalent Yb or closes it.", "r²SCAN can give a metal moments that are too large, or that the real one lacks, and can choose the wrong order."], "caution": "The crystal's structure or ground state is in some doubt; see the notes after the results.", "structure": {"cell": {"a": 4.905, "c": 10.721}, "sites": [["Yb", "1a", 0, 0, 0], ["Yb", "2e", 0, 0, 0.3262], ["Ni", "3g", 0.5, 0, 0.5], ["Ni", "4h", "1/3", "2/3", 0.3197], ["Ni", "6i", 0.5, 0, 0.1334], ["B", "2c", "1/3", "2/3", 0]], "relaxed_in": "r²SCAN", "starting_structure": "a calculated one from the Materials Project"}, "values": {"filled_shells": {"Yb 5d": {"electrons_per_atom": 2.3, "centre_eV": -3.27, "lower_mark_eV": -7.0, "upper_mark_eV": -0.9}, "Yb 4f": {"electrons_per_atom": 13.5, "centre_eV": -0.67, "lower_mark_eV": -1.4, "upper_mark_eV": -0.2}, "Ni 3d": {"electrons_per_atom": 8.8, "centre_eV": -2.05, "lower_mark_eV": -3.8, "upper_mark_eV": -0.6}, "B 2p": {"electrons_per_atom": 2.6, "centre_eV": -4.47, "lower_mark_eV": -6.7, "upper_mark_eV": -1.5}}, "states_at_the_fermi_level_per_eV_per_atom": 1.25, "mean_states_per_eV_per_atom_in_ranges_from_the_fermi_level": {"−1.5 to 0 eV": 3.04, "−0.3 to 0 eV": 2.21, "0 to 0.3 eV": 0.8, "0 to 1.5 eV": 0.5}, "shares_at_the_fermi_level_percent": {"Yb 4f": 49, "Ni 3d": 41, "Yb 5d": 3, "B 2p": 2, "the rest": 6}, "states_at_the_fermi_level_per_eV_per_atom_of_its_element": {"Yb 5d": 0.24, "Yb 4f": 3.66, "Ni 3d": 0.7, "B 2p": 0.21}}, "ground_state": {"method": "r²SCAN", "program": "our DFT code", "energy_above_hull_meV_per_atom": 6, "magnetic_order": "ferromagnetic", "kind_of_order_is_decided_in_this_method": false}, "notes_on_the_results": {"notes": ["Within 1.5 eV of the Fermi level the density of states, per eV and atom and averaged over about 0.1 eV, is highest (4.59) at −0.60 eV. It stays above half of that from −1.48 to −0.18 eV. Within 1.5 eV of the Fermi level it is lowest (0.33) at +1.15 eV.", "The remaining notes are on the crystal's structure and ground state.", "The magnetic order is undecided, since the lowest states are too close to rank with confidence.", "A further run with spin–orbit coupling ended with markedly other moments than the ground state's, which may or may not be the coupling's doing."]}, "run_times": {"this_property": ["Our DFT code, r²SCAN single point with density of states (18 atoms, 324 k-points, 1,536-point k-mesh for the density of states, spin-polarised): 5.7 min on 16 vCPUs (AMD EPYC)."]}}